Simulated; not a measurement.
{"formula": "HfSi", "space_group": "Pnma", "property": "relaxed structure and ground state", "method": {"name": "PBEsol", "program": "dft", "in_general": "The crystal is relaxed with density functional theory in a plane-wave PAW code, using PBEsol, a GGA functional, with spin. DFT starts from a learned potential's guess (PET-MAD or PET-OMat) where that lies near the starting structure, and from the starting structure too where the guess goes far. A few collinear magnetic orders are tried wherever a moment survives, and the relaxation keeps the starting symmetry unless such an order lowers it. All this is at 0 K, for perfectly ordered crystals, without zero-point energy, spin–orbit coupling, a Hubbard U or long-range dispersion forces."}, "values": {"volume_Å3_per_atom": 16.68, "density_g_per_cm3": 10.28, "formation_energy_eV_per_atom": -0.9, "band_gap_eV": 0.0, "magnetic_order": "none"}, "structure": {"cell": {"a": 6.825, "b": 3.758, "c": 5.202}, "sites": [["Hf", "4c", 0.1755, 0.25, 0.1262], ["Si", "4c", 0.0432, 0.25, 0.6403]], "relaxed_in": "PBEsol", "starting_structure": "a measured one from the Crystallography Open Database", "before_relaxation": {"space_group": "Pnma", "cell": {"a": 6.889, "b": 3.772, "c": 5.223}, "sites": [["Hf", "4c", 0.178, 0.25, 0.124], ["Si", "4c", 0.04, 0.25, 0.63]]}}, "measured": ["Measured at an unlisted temperature: a = 6.889 Å, b = 3.772 Å and c = 5.223 Å (Russian Metallurgy, page 128, 1969; COD 1538648). The relaxed volume is 1.7% smaller. In the measured cell, the relaxed fractional coordinates put every atom within 0.06 Å of its measured place."], "notes_on_the_results": {"notes": ["Relaxed HfSi: space group Pnma, 8 atoms in the primitive cell, 16.68 Å³ per atom, 10.28 g/cm³", "Neighbours: Hf has 7 Si at 2.68 to 2.87 Å and 8 Hf (2 at 3.32, 4 at 3.37 and 2 at 3.65 Å). Si has 2 Si at 2.45 Å and 7 Hf at 2.68 to 2.87 Å.", "Formation energy: −0.900 eV per atom, from hcp Hf (space group P6_3/mmc) and Si (space group Fd-3m).", "Magnetism: no moments. No lower state came from starting with parallel spins.", "Band gap (PBEsol): none, as the valence and conduction bands overlap, by at least 0.60 eV. The density of states at the Fermi level, averaged over about 0.1 eV, is 0.20 per eV per atom."]}, "run_times": {"this_calculation": ["PBEsol single point, 5 runs (8 atoms): from 9 s (240 k-points, light settings) to 19 s (630 k-points) on 4 vCPUs (Intel Xeon), summing to 65 s.", "PBEsol relaxation (8 atoms, 280 k-points, 6 steps): 22 s on 4 vCPUs (Intel Xeon).", "PBEsol relaxation (8 atoms, 630 k-points, 3 steps): 9 s on 16 vCPUs (AMD EPYC).", "PBEsol single point with band energies, 3 runs (8 atoms, 360 k-points): from 12 s (bands at 45 k-points) to 61 s (bands at 290 k-points) on 4 vCPUs (Intel Xeon), summing to 86 s.", "PBEsol single point with band energies (8 atoms, 360 k-points, bands at 915 k-points): 16 s on 16 vCPUs (Intel Xeon).", "Together these used 18 vCPU-minutes."]}}